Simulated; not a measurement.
{"series": "Loss of NH2Me from In(NH2Me)Z3 as a neutral molecule, in the gas", "what_changes": "the ligand Z, which stays", "about": "These values are gathered from the members' own records, and the series may have further members that aren't given here. A pair of members is compared in the methods that have both. The methods disagree on it if two put it in opposite orders, each by more than any stated margin, and it's otherwise too close to tell if one is within that margin. Signs are counted likewise. A percentage is null where the mean size is within the margin. Agreement between methods doesn't show that they're right.", "quantities": [{"quantity": "the reaction's enthalpy at 298 K, in kJ/mol", "methods_and_checks": ["Single points, in Gaussian bases, on PBE0-D3(BJ) structures, with shared vibrational and spin–orbit terms. CCSD(T) is in a triple-zeta basis, with MP2's correction to quadruple zeta. A member may never have been made. The check that follows covers only the members that are marked as within it. On 25 measured binding enthalpies of neutral ligands (mostly CO on transition metals, and amines and ethers on group 13), ωB97M-V is off by a mean of 13 kJ/mol (12%), and misses the marks that were set beforehand."], "members": [{"member": "InH3(NH2Me) (Z = H)", "note": "It's within the check.", "ωB97M-V": 82.9, "PBE0-D3(BJ)": 82.8, "r²SCAN-D4": 87.0, "ωB97M(2)": 85.9, "CCSD(T)": 84.6}, {"member": "InMe3(NH2Me) (Z = Me)", "note": "It's within the check.", "ωB97M-V": 71.7, "PBE0-D3(BJ)": 69.2, "r²SCAN-D4": 72.7, "ωB97M(2)": 73.4, "CCSD(T)": 73.7}, {"member": "InF3(NH2Me) (Z = F)", "note": "It's within the check.", "ωB97M-V": 150.7, "PBE0-D3(BJ)": 148.6, "r²SCAN-D4": 151.6, "ωB97M(2)": 152.9, "CCSD(T)": 153.9}, {"member": "InCl3(NH2Me) (Z = Cl)", "note": "It's within the check.", "ωB97M-V": 135.8, "PBE0-D3(BJ)": 133.4, "r²SCAN-D4": 136.2, "ωB97M(2)": 138.4, "CCSD(T)": 137.2}, {"member": "InBr3(NH2Me) (Z = Br)", "note": "It's within the check.", "ωB97M-V": 128.1, "PBE0-D3(BJ)": 125.5, "r²SCAN-D4": 127.0, "ωB97M(2)": 130.9, "CCSD(T)": 130.6}], "agreement": {"margin": 4.0, "all methods": {"on_each_member's_sign": {"agree": 5, "disagree": 0}, "on_each_pair's_order": {"agree": 10, "disagree": 0}}, "PBE0-D3(BJ) against ωB97M-V": {"on_each_member's_sign": {"agree": 5, "disagree": 0}, "on_each_pair's_order": {"agree": 10, "disagree": 0}, "mean_difference": -1.94, "mean_absolute_difference_as_percent_of_the_mean_size": 1.7, "mean_absolute_difference_in_changes_between_members_as_percent_of_their_mean_size": 2.6}, "r²SCAN-D4 against ωB97M-V": {"on_each_member's_sign": {"agree": 5, "disagree": 0}, "on_each_pair's_order": {"agree": 10, "disagree": 0}, "mean_difference": 1.06, "mean_absolute_difference_as_percent_of_the_mean_size": 1.3, "mean_absolute_difference_in_changes_between_members_as_percent_of_their_mean_size": 5.2}, "ωB97M(2) against ωB97M-V": {"on_each_member's_sign": {"agree": 5, "disagree": 0}, "on_each_pair's_order": {"agree": 10, "disagree": 0}, "mean_difference": 2.46, "mean_absolute_difference_as_percent_of_the_mean_size": 2.2, "mean_absolute_difference_in_changes_between_members_as_percent_of_their_mean_size": 1.5}, "CCSD(T) against ωB97M-V": {"on_each_member's_sign": {"agree": 5, "disagree": 0}, "on_each_pair's_order": {"agree": 10, "disagree": 0}, "mean_difference": 2.16, "mean_absolute_difference_as_percent_of_the_mean_size": 1.9, "mean_absolute_difference_in_changes_between_members_as_percent_of_their_mean_size": 2.1}}}, {"quantity": "the length of the bond that breaks, in Å", "methods_and_checks": ["Relaxed in PBE0-D3(BJ), in the DFT code. On 33 measured gas-phase bond lengths, PBE0-D3(BJ) is off by a mean of 0.009 Å (0.5%), and passes the marks that were set beforehand."], "members": [{"member": "InH3(NH2Me) (Z = H)", "PBE0-D3(BJ)": 2.373}, {"member": "InMe3(NH2Me) (Z = Me)", "PBE0-D3(BJ)": 2.411}, {"member": "InF3(NH2Me) (Z = F)", "PBE0-D3(BJ)": 2.256}, {"member": "InCl3(NH2Me) (Z = Cl)", "PBE0-D3(BJ)": 2.272}, {"member": "InBr3(NH2Me) (Z = Br)", "PBE0-D3(BJ)": 2.282}]}]}